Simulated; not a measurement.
{"formula": "Ti4FeGe3", "space_group": "I4/mcm", "property": "relaxed structure and formation energy", "method": {"name": "r²SCAN", "program": "dft", "known_error": "On magnetic metals in our tests, it missed measured formation enthalpies by 0.08 eV per atom and volumes by 2% on average. Its competing phases and elements may have used any of our builds. Put on one zero, their energies agreed within 0.13 meV per atom in nine of ten, but about one magnetic run in fifty ended in another state."}, "notes": ["A learned potential took the relaxation's first steps, and DFT finished it. No distortion of lower symmetry was looked for, except any that an order of spins or orbitals brings, so the crystal may be unstable against one.", "The hull is built from a list of measured and predicted phases of these elements, in the same method. Most of those were relaxed by a learned potential and then loosely by DFT, which in a few left the potential's cell as it was.", "In our tests the cohesive energies of 22 transition metals missed by 0.4 eV per atom on average, and a compound carries its elements' errors in proportion.", "The states at the Fermi level are averaged over about 0.1 eV.", "A label such as Ge1 counts that element's sites, in the structure's order.", "The formation energy is relative to ω-Ti (lower in r²SCAN than its usual form), ferromagnetic bcc Fe and diamond Ge.", "Our list of phases has no other structure of this formula, so none was compared.", "r²SCAN puts the magnetic metals Cr, Fe and Co too low in energy beside many of their compounds, so one that has been made can seem unstable, most of all where that element is among its competing phases. In our tests, the formation energies of CoSb, Co₂P, Zr₂Co, HfCo₂, FeGe, FeSi and Cr₃Si lay about 0.1 to 0.2 eV per atom above measured ones, but those of Pt's alloys with Cr or Fe (CrPt₃, FePt, FePt₃ and Fe₃Pt) lay about as far below.", "r²SCAN can give a metal moments that are too large, or that the real one lacks, and can choose the wrong order."], "values": {"formation_energy_eV_per_atom": -0.626, "energy_above_hull_meV_per_atom": 32, "cohesive_energy_eV_per_atom": 5.01, "band_gap_eV": 0.0, "states_at_fermi_level_per_eV_per_atom": 0.59, "unenhanced_sommerfeld_coefficient_mJ_per_K2_per_mol_of_atoms": 1.4, "density_g_per_cm3": 6.37, "volume_Å3_per_atom": 15.17, "magnetic_order": "antiferromagnetic", "kind_of_order_is_decided_in_this_method": true, "net_moment_μB_per_formula_unit": 0.0, "dimensions_of_bonding": 3, "is_polar": false, "nearest_neighbours_Å": {"Fe–Fe": 2.49, "Ge–Ge": 2.49, "Fe–Ge": 2.51, "Ti–Ge": 2.64}, "neighbours": {"Ti": "6 Ge (3 at 2.64, 1 at 2.67 and 2 at 2.87 Å), 7 Ti at 2.76 to 3.29 Å and 2 Fe at 3.13 Å", "Fe": "2 Fe at 2.49 Å, 4 Ge at 2.51 Å and 8 Ti at 3.13 Å", "Ge1": "2 Ge at 2.49 Å and 8 Ti at 2.64 Å", "Ge2": "2 Fe at 2.51 Å and 8 Ti (2 at 2.64, 2 at 2.67 and 4 at 2.87 Å)"}, "lowest_mixture_of_other_formulas": [{"formula": "Ti5Ge3", "space_group": "P6_3/mcm", "share_of_atoms": 0.4, "formation_energy_eV_per_atom": -0.75, "structure_is_from": "the Materials Project"}, {"formula": "TiFeGe", "space_group": "Pnma", "share_of_atoms": 0.375, "formation_energy_eV_per_atom": -0.513, "structure_is_from": "our own calculations"}, {"formula": "Ti5Ge4", "space_group": "Pnma", "share_of_atoms": 0.225, "formation_energy_eV_per_atom": -0.737, "structure_is_from": "the Materials Project"}], "energy_above_that_mixture_meV_per_atom": 32}, "structure": {"cell": {"a": 9.868, "c": 4.984}, "sites": [["Ti", "16k", 0.0813, 0.221, 0], ["Fe", "4b", 0, 0.5, 0.25], ["Ge", "4a", 0, 0, 0.25], ["Ge", "8h", 0.1559, 0.6559, 0]], "relaxed_in": "r²SCAN", "before_relaxation": {"source": "a calculated one from the Alexandria database", "space_group": "I4/mcm", "cell": {"a": 9.875, "c": 4.985}, "sites": [["Ti", "16k", 0.0808, 0.2219, 0], ["Fe", "4b", 0, 0.5, 0.25], ["Ge", "4a", 0, 0, 0.25], ["Ge", "8h", 0.1548, 0.6548, 0]]}}, "run_times": {"relaxation_and_ground_state": ["The learned potential PET-OMat, first guess at the structure, which DFT may not use (16 atoms): 8 s on 4 vCPUs (AMD EPYC).", "r²SCAN single point, 4 runs (16 atoms): from 18 s (45 k-points, spin-polarised) to 40 s (192 k-points, spin-polarised, light settings) on 4 vCPUs (Intel Xeon), summing to 2.0 min.", "r²SCAN single point, 7 runs (spin-polarised): from 17 s (32 atoms, 90 k-points, light settings) to 77 s (32 atoms, 180 k-points) on 16 vCPUs, summing to 4.9 min.", "r²SCAN relaxation, 2 runs (spin-polarised): 28 s (16 atoms, 160 k-points, 5 steps) and 32 s (32 atoms, 80 k-points, 4 steps) on 16 vCPUs (Intel Xeon).", "r²SCAN single point (16 atoms, 180 k-points, spin-polarised, light settings): 2.8 min on 4 vCPUs (Intel Xeon).", "r²SCAN single point with band energies (32 atoms, 180 k-points, bands at 72 k-points, spin-polarised): 1.9 min on 16 vCPUs (Intel Xeon).", "Together these used 2.4 vCPU-hours."]}}